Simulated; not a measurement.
{"formula": "Cs7TaP4", "space_group": "Pmn2_1", "property": "relaxed structure and formation energy", "method": {"name": "r²SCAN+rVV10", "program": "dft"}, "notes": ["A learned potential took the relaxation's first steps, and DFT finished it. No distortion of lower symmetry was looked for, except any that an order of spins or orbitals brings, so the crystal may be unstable against one.", "The values with spin–orbit coupling rest on a further run, with no atom moved. All the others leave it out.", "The hull is built from a list of measured and predicted phases of these elements, in the same method. Most of those were relaxed by a learned potential and then loosely by DFT, which in a few left the potential's cell as it was.", "In our tests the cohesive energies of 22 transition metals missed by 0.4 eV per atom on average, and a compound carries its elements' errors in proportion.", "A label such as Cs1 counts that element's sites, in the structure's order.", "The formation energy is relative to bcc Cs, bcc Ta and black P (measured enthalpies usually start from red P or else from white P, which lies higher).", "Our list of phases has no other structure of this formula, so none was compared.", "The gap in r²SCAN+rVV10 is typically 20 to 30% too narrow, by our tests."], "structure": {"cell": {"a": 10.689, "b": 9.789, "c": 8.638}, "sites": [["Cs", "2a", 0, 0.0303, 0], ["Cs", "2a", 0, 0.3471, 0.2062], ["Cs", "2a", 0, 0.9063, 0.4686], ["Cs", "4b", 0.2033, 0.5388, 0.4847], ["Cs", "4b", 0.2098, 0.1737, 0.6676], ["Ta", "2a", 0, 0.6767, 0.8694], ["P", "2a", 0, 0.4387, 0.7978], ["P", "2a", 0, 0.6859, 0.1468], ["P", "4b", 0.1864, 0.7974, 0.7811]], "relaxed_in": "r²SCAN+rVV10", "before_relaxation": {"source": "a guess, made by putting other elements into another crystal's structure, and relaxing or resizing it with learned potentials", "space_group": "Pmn2_1", "cell": {"a": 10.882, "b": 9.86, "c": 8.788}, "sites": [["Cs", "2a", 0, 0.0307, 0], ["Cs", "2a", 0, 0.3448, 0.2203], ["Cs", "2a", 0, 0.8917, 0.4925], ["Cs", "4b", 0.2045, 0.537, 0.5048], ["Cs", "4b", 0.2148, 0.1724, 0.6735], ["Ta", "2a", 0, 0.6698, 0.8882], ["P", "2a", 0, 0.4321, 0.8144], ["P", "2a", 0, 0.683, 0.1633], ["P", "4b", 0.1841, 0.7889, 0.7988]]}}, "values": {"formation_energy_eV_per_atom": -0.595, "energy_above_hull_meV_per_atom": 0, "cohesive_energy_eV_per_atom": 2.93, "band_gap_eV": 1.2, "gap_is_direct": false, "least_direct_gap_eV": 1.29, "density_g_per_cm3": 4.54, "volume_Å3_per_atom": 37.66, "magnetic_order": "none", "formation_energy_with_spin_orbit_eV_per_atom": -0.595, "band_gap_with_spin_orbit_eV": 1.2, "least_direct_gap_with_spin_orbit_eV": 1.29, "dimensions_of_bonding": 3, "is_polar": true, "nearest_neighbours_Å": {"Ta–P": 2.4, "Cs–P": 3.36}, "neighbours": {"Cs1": "3 P (2 at 3.57 and 1 at 3.60 Å) and 1 Cs at 3.58 Å [CsP₃, with angles of 66 and 68°; 3 more P at 4.36 to 4.47 Å]", "Cs2": "4 P (1 at 3.36, 1 at 3.64 and 2 at 3.70 Å) and 1 Cs at 3.58 Å [CsP₄, with angles of 67, 105, 114 and 130°]", "Cs3": "3 P at 3.52 Å [CsP₃, with angles of 69 and 115°]", "Cs4": "6 P at 3.57 to 4.11 Å, 4 Cs at 3.75 to 4.04 Å and 1 Ta at 3.94 Å", "Cs5": "4 P at 3.40 to 3.82 Å [CsP₄, with angles of 68 to 125°]", "Ta": "4 P (1 at 2.40, 1 at 2.41 and 2 at 2.44 Å) [TaP₄ tetrahedron]", "P1 and P3": "1 Ta at 2.41 to 2.44 Å and 7 Cs at 3.52 to 3.91 Å", "P2": "1 Ta at 2.40 Å and 9 Cs at 3.36 to 4.11 Å"}, "shortest_distances_of_other_pairs_Å": {"Cs–Ta": 3.64}, "lowest_mixture_of_other_formulas": [{"formula": "Cs6TaP4", "space_group": "P6_3mc", "share_of_atoms": 0.917, "formation_energy_eV_per_atom": -0.592, "structure_is_by_analogy": true}, {"formula": "Cs", "share_of_atoms": 0.083}], "energy_above_that_mixture_meV_per_atom": -53}, "notes_on_the_results": {"notes": ["No moments survive from a start with parallel spins.", "The band gap is indirect, from the zone-boundary point k = (0, 0.5, 0) to a point near k = (0, 0.5, 0.4). At their nearest, the two edges' k-points lie 0.29 Å⁻¹ apart. The least direct gap lies at a point near k = (0, 0.5, 0.25). Here k is in the reciprocal axes of the conventional cell."], "on_the_method": {"known_error": "On compounds with a large volume per atom in our tests, it missed measured formation enthalpies by 0.06 eV per atom and volumes by 1.7% on average. Its competing phases and elements may have used any of our builds. Put on one zero, their energies agreed within 0.13 meV per atom in nine of ten, but about one magnetic run in fifty ended in another state."}}, "run_times": {"relaxation_and_ground_state": ["The learned potential PET-MAD, first guess at the structure, which DFT may not use (24 atoms): 10 s on 4 vCPUs (AMD EPYC).", "r²SCAN+rVV10 single point (24 atoms, 3×3×3 k-mesh, spin-polarised): 24 s on 16 vCPUs (Intel Xeon).", "r²SCAN+rVV10 single point (24 atoms, 8 k-points): 21 s on 4 vCPUs (Intel Xeon).", "r²SCAN+rVV10 relaxation, 2 runs (24 atoms): 23 s (54 k-points, 2 steps) and 43 s (3×3×3 k-mesh, 7 steps) on 16 vCPUs (Intel Xeon).", "r²SCAN+rVV10 single point with band energies, 3 runs (24 atoms, 3×3×3 k-mesh): from 34 s (bands at 17 k-points) to 99 s (bands at 49 k-points) on 16 vCPUs (Intel Xeon), summing to 3.6 min.", "r²SCAN+rVV10+SOC single point with band energies (24 atoms, 8 k-points, bands at 15 k-points): 50 s on 16 vCPUs (Intel Xeon).", "Together these used 97 vCPU-minutes."]}}